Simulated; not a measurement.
{"formula": "BaCa6O(PO4)4", "space_group": "R-3m", "property": "lattice thermal conductivity", "of": {"temperature_K": 300}, "method": {"name": "harmonic phonons by finite displacements in r²SCAN", "program": "Our DFT code for the forces and phonopy 4.13 for the interpolation, with our own scripts for the force constants and sums", "known_error": "In our tests of r²SCAN, 11 of 136 crystals with a measured structure had an imaginary mode, and in 7 crystals whose lowest mode was at 20i to 73i cm⁻¹, VASP's lay within 9 cm⁻¹ of it."}, "notes": ["Wavevectors q are in the reciprocal axes of the conventional cell.", "The remaining notes are on the crystal's structure and ground state.", "A measured crystal that otherwise matches it is reported with a distortion to a lower symmetry, which the calculated one lacks.", "The gap in r²SCAN is typically 20 to 30% too narrow, by our tests."], "caution": "Some of these results are doubtful; see the notes after them.", "structure": {"cell": {"a": 7.094, "c": 25.054}, "sites": [["Ba", "3a", 0, 0, 0], ["Ca", "18h", 0.1553, 0.8447, 0.4361], ["P", "6c", 0, 0, 0.1334], ["P", "6c", 0, 0, 0.317], ["O", "3b", 0, 0, 0.5], ["O", "6c", 0, 0, 0.1951], ["O", "6c", 0, 0, 0.3792], ["O", "18h", 0.1174, 0.8826, 0.7048], ["O", "18h", 0.1187, 0.8813, 0.1146]], "relaxed_in": "r²SCAN", "starting_structure": "a measured one from the Crystallography Open Database"}, "values": {"conductivity_W_per_m_K": null}, "ground_state": {"method": "r²SCAN", "program": "our DFT code", "energy_above_hull_meV_per_atom": 0, "magnetic_order": "none"}, "notes_on_the_results": {"notes": ["No conductivity was calculated, since the Boltzmann equation needs every phonon to be real.", "There are imaginary modes at 1 of the 4 wavevectors that were calculated. The lowest calculated mode is 46i cm⁻¹ at q = (0, 1/2, 1). It has 73% of its kinetic energy on O and 25% on Ca. O moves furthest. So the crystal would distort at 0 K, unless zero-point motion prevents it. Heat can make such a structure stable, which harmonic phonons can't show.", "The remaining notes are on the crystal's structure and ground state.", "The crystal's relaxation began in space group C2/m with 28 atoms in the primitive cell, and ended within 0.03 Å of the higher symmetry of space group R-3m."]}, "run_times": {"this_property": ["Our DFT code, r²SCAN single point (28 atoms, 32 k-points): 23 s on 4 vCPUs (Intel Xeon).", "Our DFT code, r²SCAN single point, 88 runs: from 8 s (28 atoms, 32 k-points) to 27 s (56 atoms, 16 k-points) on 16 vCPUs (AMD EPYC), summing to 26 min.", "Our DFT code, r²SCAN DFPT permittivity and Born charges with their ground state (28 atoms, 30 k-points, further k-points of its own for the field's response): 22 s on 16 vCPUs (AMD EPYC).", "phonopy, phonon spectrum and thermal properties from given force constants (28 atoms): 20 s on 4 vCPUs (Intel Xeon).", "phonopy, phonon density of states from given force constants (28 atoms): 7 s on 4 vCPUs (Intel Xeon).", "Together these used 7.1 vCPU-hours."]}}